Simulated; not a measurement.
{"property": "how strain changes a hop's barrier", "host": "α-Al2O3", "formula": "Al2O3", "defect": "an interstitial H", "symbol": "H_i", "method": "Plane-wave PAW DFT, in a supercell of 190 sites with one k-point away from Γ, Gaussian smearing of 0.01 eV and no symmetry, at 0 K and without vibrations, dispersion or spin–orbit coupling. The starts are the lowest form and the highest saddle of the lowest path for long-range travel that a search with elastic bands had found in r²SCAN, without strain and with an older build. r²SCAN relaxed the atoms to 0.005 eV/Å without strain, and to 0.01 at each strain of the series. The saddle, to twice those forces, came from a minimum-mode search that tested its curvature and order once but not its ends, and was mostly followed by relaxations across that mode and our own Newton steps along it. HSE06 and PBEsol each moved the atoms again, without strain. Each method has its own lattice and elastic constants, and its cutoff's middle is 570 eV in r²SCAN, 510 eV in HSE06 and 510 eV in PBEsol. Each relaxed cell was searched for lower electronic states. A strained one starts from the unstrained structure and magnetic order, so another form may come lower under strain. Dipoles come from the stress less the perfect supercell's, averaged over the defect's own symmetry. Charged formation energies have Kumagai and Oba's correction, with r²SCAN's static permittivity and its slope in the strain. Their dipoles take the band edge's own slope, in place of the program's estimated offset. A barrier is a plain difference of energies.", "known_error": "This kind missed its check against measurements. The main methods missed five measured migration volumes, all small, by 93% of their mean size on average. Only one was in a host with a gap, germanium, where r²SCAN has the right sign but over twice the size. No saddle's anisotropy was checked. A migration volume can depend on the supercell's size, mostly in oxides and Ge. In r²SCAN a larger supercell changed 13 of 77 migration volumes by over 10% and 0.5 Å³, with a median of 19% among those. Ten of them were among the 32 in oxides, and two among the five in Ge.", "definitions": "Strain and stress are positive in tension. The conventional cell's a lies along x and its b in the plane of x and y, and tensors are listed as xx, yy, zz, yz, xz and xy. The elastic dipole is minus the formation energy's slope in the strain, with the atoms' chemical potentials fixed. The relaxation volume is that energy's slope in the pressure, where 1 Å³ is 6.24 meV/GPa. It's the crystal's change of volume at a fixed number of sites. An atom's listed neighbours are only its nearest, and may leave out bonds that are over about a tenth longer. A charged defect's values depend on where its electrons go, and have the Fermi level tied to the valence band's top unless they name the conduction band. Where a strain splits either edge, dipoles and slopes take its mean. The barrier is the saddle's energy over the lowest form's, which needn't lie beside it, and leaves out the defect's formation. The migration dipole is the saddle's less the mean over the lowest form's orientations, and a positive migration volume means that pressure raises the barrier. Under biaxial strain the crystal is a film on the named plane with a free face, and under uniaxial stress a bar along the named direction with free sides, both by linear elasticity. Slopes are for the printed orientation under each equivalent plane or direction. The series takes at each sign the one that lowers the energy most, as if the defect could turn, and does so for the form and the saddle separately, so it gives the easiest copy of this hop, which needn't be enough for long-range travel. The barrier's slopes hold only while a strain splits the lowest form's orientations by less than kT.", "notes": ["This charge needn't be the stable one at a given Fermi level."], "host_crystal": {"space_group": "R-3c", "a_b_c_Å": {"r²SCAN": [4.759, 4.759, 12.996], "HSE06": [4.753, 4.753, 12.98], "PBEsol": [4.774, 4.774, 13.014]}, "volume_per_atom_Å3": {"r²SCAN": 8.5, "HSE06": 8.46, "PBEsol": 8.56}, "bulk_modulus_GPa": {"r²SCAN": 255, "HSE06": 258, "PBEsol": 242}, "elastic_constants_in_r²SCAN_GPa": {"C11": 499, "C12": 162, "C13": 119, "C14": 22, "C24": -22, "C33": 503, "C44": 150, "C56": 22, "C66": 168}, "band_gap_eV": {"r²SCAN": 7.15, "HSE06": 8.17, "PBEsol": 6.04}, "gap_under_pressure_meV_per_GPa": {"r²SCAN": 49.6, "HSE06": 51.3, "PBEsol": 49.4}}, "lowest_form": {"charge": -1, "net_spin_μB": 0, "structure_in_r²SCAN": {"point_group_within_0.1_Å": "-3", "in_words": "One H lies between the sites, with 2 Al at 1.65 Å.", "nearest_atoms_Å": ["H 0.00 0.00 0.00", "Al 0.00 0.00 1.65", "Al 0.00 0.00 -1.65"]}, "Bader_charges_and_volumes_in_r²SCAN": "H -0.80 e and 5.3 Å³; the perfect host's Al +2.60 e and 3.1 Å³; the perfect host's O -1.73 e and 12.1 Å³", "elastic_dipole_eV": {"r²SCAN": [16.6, 16.6, -6.5, 0.0, 0.0, 0.0], "HSE06": [16.5, 16.5, -6.3, 0.0, 0.0, 0.0], "PBEsol": [15.4, 15.4, -6.4, 0.0, 0.0, 0.0]}, "relaxation_volume_Å3": {"r²SCAN": 5.3, "HSE06": 5.2, "PBEsol": 5.0}, "relaxation_volume_with_the_Fermi_level_at_the_conduction_band_Å3": {"r²SCAN": -2.7, "HSE06": -3.0, "PBEsol": -2.9}}, "saddle": {"charge": -1, "net_spin_μB": 0, "structure_in_r²SCAN": {"point_group_within_0.1_Å": "2", "in_words": "One H lies between the sites, with 2 Al at 1.56 Å and 2 O at 1.88 Å. The host's other largest moves are O by 0.36 Å.", "nearest_atoms_Å": ["H 0.00 0.00 0.00", "Al 0.78 -1.14 -0.74", "Al -1.38 0.11 0.74", "O 1.83 0.40 -0.06", "O -0.57 1.79 0.06", "O -0.94 -1.63 0.00"]}, "Bader_charges_and_volumes_in_r²SCAN": "H -0.81 e and 4.8 Å³", "elastic_dipole_eV": {"r²SCAN": [13.0, 22.5, 1.4, -1.0, 1.7, 8.2], "HSE06": [13.1, 22.4, 1.6, -1.0, 1.7, 8.0], "PBEsol": [12.6, 20.9, 1.1, -1.0, 1.7, 7.2]}, "relaxation_volume_Å3": {"r²SCAN": 7.5, "HSE06": 7.5, "PBEsol": 7.4}, "relaxation_volume_with_the_Fermi_level_at_the_conduction_band_Å3": {"r²SCAN": -0.5, "HSE06": -0.7, "PBEsol": -0.5}}, "hop": {"largest_moves_between_its_ends": "H by (2.4, -1.4, 2.2) Å", "barrier_eV": {"r²SCAN": 1.44, "HSE06": 1.41, "PBEsol": 1.36}, "migration_dipole_eV": {"r²SCAN": [-3.5, 5.9, 7.9, -1.0, 1.7, 8.2], "HSE06": [-3.4, 5.9, 7.9, -1.0, 1.7, 8.0], "PBEsol": [-2.8, 5.5, 7.5, -1.0, 1.7, 7.2]}, "migration_volume_Å3": {"r²SCAN": 2.2, "HSE06": 2.3, "PBEsol": 2.4}, "slopes_of_the_barrier": {"meV_per_%_of_biaxial_strain": {"(0 0 1)": {"r²SCAN": 13, "HSE06": 13, "PBEsol": 10}}, "meV_per_%_of_strain_under_uniaxial_stress": {"[1 0 0], [0 1 0]": {"r²SCAN": 64, "HSE06": 63, "PBEsol": 56}, "[1 1 0]": {"r²SCAN": -114, "HSE06": -112, "PBEsol": -101}}}, "classical_rates_with_an_assumed_prefactor_of_1e13_per_s": {"at_400_°C": {"log10_of_hops_per_s": {"r²SCAN": 2.2, "HSE06": 2.5, "PBEsol": 2.8}, "factor_at_1_GPa_of_pressure": {"r²SCAN": 0.79, "HSE06": 0.78, "PBEsol": 0.78}, "range_of_the_methods_in_decades": 0.6}, "at_1000_°C": {"log10_of_hops_per_s": {"r²SCAN": 7.3, "HSE06": 7.4, "PBEsol": 7.6}, "factor_at_1_GPa_of_pressure": {"r²SCAN": 0.88, "HSE06": 0.88, "PBEsol": 0.87}, "range_of_the_methods_in_decades": 0.3}}}, "agreement_of_the_methods": "Each of the defect's volumes and slopes has 3 methods. Of the 8 that aren't close to zero, they agree on every sign, and their range is a median 11% of the largest size.", "series_in_r²SCAN": {"hydrostatic_pressure": {"volume_change_%": [-1.5, 0.0, 1.5], "pressure_GPa": [3.96, 0.0, -3.71], "lowest_form": {"mean_distance_from_H_to_its_2_nearest_Al_Å": [1.643, 1.645, 1.646]}, "saddle": {"mean_distance_from_H_to_its_2_nearest_Al_Å": [1.56, 1.565, 1.571]}, "barrier_eV": [1.494, 1.44, 1.387]}, "biaxial_strain_on_(0 0 1)": {"strain_%": [-2.0, -1.0, 0.0, 1.0, 2.0], "stress_GPa": [-12.97, -6.27, 0.0, 5.85, 11.31], "volume_change_per_unit_strain": 1.53, "lowest_form": {"mean_distance_from_H_to_its_2_nearest_Al_Å": [1.666, 1.655, 1.645, 1.637, 1.63]}, "saddle": {"mean_distance_from_H_to_its_2_nearest_Al_Å": [1.556, 1.561, 1.565, 1.57, 1.576]}, "barrier_eV": [1.421, 1.429, 1.44, 1.455, 1.474]}, "uniaxial_stress_along_[1 0 0]_unless_another_is_named": {"strain_%": [-1.0, 0.0, 1.0], "stress_GPa": [-4.31, 0.0, 4.23], "volume_change_per_unit_strain": 0.54, "lowest_form": {"mean_distance_from_H_to_its_2_nearest_Al_Å": [1.648, 1.645, 1.642]}, "saddle": {"direction": ["[1 0 0]", null, "[1 1 0]"], "mean_distance_from_H_to_its_2_nearest_Al_Å": [1.56, 1.565, 1.56]}, "barrier_eV": [1.375, 1.44, 1.325]}}, "run_times": ["r²SCAN relaxation and search for lower states of the perfect supercell, in the DFT code (190 atoms): 118 s on 8 vCPUs (AMD EPYC).", "r²SCAN relaxation and search for lower states, in the DFT code (191 atoms): 193 s on 8 vCPUs (AMD EPYC).", "r²SCAN relaxations and searches for lower states under strain of the perfect supercell, in the DFT code, 4 runs (190 atoms): 191 to 291 s each on 8 vCPUs (AMD EPYC).", "r²SCAN relaxations and searches for lower states under strain, in the DFT code (191 atoms): 1,149 s on 8 vCPUs (AMD EPYC).", "r²SCAN saddle search and search for lower states, in the DFT code (191 atoms): 569 s on 8 vCPUs (AMD EPYC).", "r²SCAN saddle searches and searches for lower states under strain, in the DFT code (191 atoms): 1,160 s on 8 vCPUs (AMD EPYC).", "HSE06 relaxation and search for lower states of the perfect supercell, in the DFT code (190 atoms): 35 s on one H200.", "HSE06 relaxation and search for lower states, in the DFT code (191 atoms): 30 s on one H200.", "HSE06 saddle search and search for lower states, in the DFT code (191 atoms): 31 s on one H200.", "PBEsol relaxation and search for lower states of the perfect supercell, in the DFT code (190 atoms): 55 s on 8 vCPUs (AMD EPYC).", "PBEsol relaxation and search for lower states, in the DFT code (191 atoms): 57 s on 8 vCPUs (AMD EPYC).", "PBEsol saddle search and search for lower states, in the DFT code (191 atoms): 177 s on 8 vCPUs (Intel Xeon)."]}